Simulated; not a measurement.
{"material": "amorphous SnTiO₄ on 4H-SiC", "family": "amorphous insulators on GaN and silicon carbide", "design": {"channel": "4H-SiC", "host": "Ti", "guest": "Sn", "share": 0.5, "nitrogen": 0}, "what": "one periodic stack of amorphous SnTiO₄ and 4H-SiC(0001), with two interfaces", "formula": "Sn17Ti17C120H24O80Si120", "method": "Quenched from the melt with the learned potential PET-MAD, and partly relaxed in r²SCAN with the channel's inner planes held. The barriers use this stack's line-up, HSE06 edges for the channel, and dielectric-dependent PBE0 edges for the vibrating glass. The channel is two mirrored halves, whose backs are capped with hydrogen and face each other across a gap.", "check_against_measurements": {"summary": "Barriers for holes were compared with 18 photoemission values from three groups, mostly of simple oxides on GaN. A change of insulator within one group's values was 0.63 eV off, against 1.03 eV for predicting no change, but among the metal oxides alone it was hardly better than predicting no change. Barriers for electrons failed the same check (1.6 eV off, no better than no change), and oxynitrides, the interface's own dipole and the other properties are unchecked.", "properties": {"barrier for holes": {"bar": "missed, with an error in a change of 0.63 eV, where 0.5 was allowed and predicting no change gives 1.03", "least_change_taken_as_resolved": "0.65 eV"}}, "failed": {"barrier for electrons": "an error in a change of 1.63 eV, against a bar of 0.50 and 1.60 for predicting no change"}}, "known_limit": "Against 12 measured cases on GaN and SiC, ten of this method's conduction edges were within about 0.8 eV, as often high as low. MgO's was about 3 eV too low, and that of an oxide of Al and Ti 1.5 eV too high. So a change in the barrier for electrons between insulators was no better than predicting none.", "caveats": ["By our own rule, a cell is partly crystallised if its cations' strongest Bragg peak is over half a perfect crystal's. Glassy ones have 0.15 to 0.4 of it, and some lie between.", "The hybrid's gaps of these glasses can miss those of real films by about 2 eV either way. Silica's is 9.9 eV against a measured 8.9 (Afanas'ev and Stesmans, 2000), and MgO's barriers on GaN are 2.3 eV for holes and 0.1 for electrons, against a measured 1.2 and 2.8 (Supardan and colleagues, 2019)."], "quench_ps": 13.8, "partly_crystallised": false, "strongest_bragg_peak_of_the_cations": 0.259, "barriers_ev": {"electrons": -1.059, "holes": 2.405}, "r2scan_gap_at_one_k_point_ev": 0.568, "largest_force_left_ev_angstrom": 0.568, "structure_from_learned_potential": {"lattice_angstrom": [[9.228, 5.328, 0.0], [-9.228, 5.328, 0.0], [0.0, 0.0, 44.985]], "sites_fractional": [["Si", 0.9976, 0.4989, 0.608], ["Si", 0.1622, 0.8323, 0.6088], ["Si", 0.9985, 0.9996, 0.6086], ["Si", 0.1622, 0.3325, 0.6095], ["Si", 0.3297, 0.6657, 0.6097], ["Si", 0.3307, 0.17, 0.6096], ["Si", 0.5003, 0.5004, 0.61], ["Si", 0.6665, 0.8354, 0.6094], ["Si", 0.4976, 0.9986, 0.6096], ["Si", 0.6615, 0.3297, 0.6094], ["Si", 0.8316, 0.6697, 0.6088], ["Si", 0.8303, 0.1644, 0.6085], ["C", 0.1641, 0.6669, 0.5946], ["C", 0.3305, 0.0012, 0.596], ["C", 0.1642, 0.1671, 0.5952], ["C", 0.3313, 0.4986, 0.5961], ["C", 0.4977, 0.8322, 0.5954], ["C", 0.4978, 0.3331, 0.595], ["C", 0.6644, 0.6675, 0.5952], ["C", 0.8334, 0.0005, 0.5946], ["C", 0.6646, 0.1654, 0.595], ["C", 0.8294, 0.4993, 0.5958], ["C", 0.9985, 0.8346, 0.5943], ["C", 0.997, 0.332, 0.5946], ["Si", 0.1664, 0.6669, 0.5532], ["Si", 0.3329, 0.0004, 0.5538], ["Si", 0.1663, 0.1668, 0.5533], ["Si", 0.333, 0.4997, 0.5539], ["Si", 0.4995, 0.8329, 0.5536], ["Si", 0.4995, 0.3332, 0.5534], ["Si", 0.666, 0.6668, 0.5535], ["Si", 0.8334, 0.0, 0.5531], ["Si", 0.6662, 0.1664, 0.5533], ["Si", 0.8323, 0.4998, 0.5536], ["Si", 0.9998, 0.8337, 0.553], ["Si", 0.9996, 0.333, 0.5531], ["C", 0.1667, 0.5, 0.5393], ["C", 0.3333, 0.8333, 0.5393], ["C", 0.1667, 1.0, 0.5393], ["C", 0.3333, 0.3333, 0.5393], ["C", 0.5, 0.6667, 0.5393], ["C", 0.5, 0.1667, 0.5393], ["C", 0.6667, 0.5, 0.5393], ["C", 0.8333, 0.8333, 0.5393], ["C", 0.6667, 1.0, 0.5393], ["C", 0.8333, 0.3333, 0.5393], ["C", 0.0, 0.6667, 0.5393], ["C", 0.0, 0.1667, 0.5393], ["Si", 0.1667, 0.5, 0.4972], ["Si", 0.3333, 0.8333, 0.4972], ["Si", 0.1667, 1.0, 0.4972], ["Si", 0.3333, 0.3333, 0.4972], ["Si", 0.5, 0.6667, 0.4972], ["Si", 0.5, 0.1667, 0.4972], ["Si", 0.6667, 0.5, 0.4972], ["Si", 0.8333, 0.8333, 0.4972], ["Si", 0.6667, 1.0, 0.4972], ["Si", 0.8333, 0.3333, 0.4972], ["Si", 0.0, 0.6667, 0.4972], ["Si", 0.0, 0.1667, 0.4972], ["C", 0.1667, 0.6667, 0.4832], ["C", 0.3333, 0.0, 0.4832], ["C", 0.1667, 0.1667, 0.4832], ["C", 0.3333, 0.5, 0.4832], ["C", 0.5, 0.8333, 0.4832], ["C", 0.5, 0.3333, 0.4832], ["C", 0.6667, 0.6667, 0.4832], ["C", 0.8333, 0.0, 0.4832], ["C", 0.6667, 0.1667, 0.4832], ["C", 0.8333, 0.5, 0.4832], ["C", 0.0, 0.8333, 0.4832], ["C", 0.0, 0.3333, 0.4832], ["Si", 0.1667, 0.6667, 0.4413], ["Si", 0.3333, 0.0, 0.4413], ["Si", 0.1667, 0.1667, 0.4413], ["Si", 0.3333, 0.5, 0.4413], ["Si", 0.5, 0.8333, 0.4413], ["Si", 0.5, 0.3333, 0.4413], ["Si", 0.6667, 0.6667, 0.4413], ["Si", 0.8333, 0.0, 0.4413], ["Si", 0.6667, 0.1667, 0.4413], ["Si", 0.8333, 0.5, 0.4413], ["Si", 0.0, 0.8333, 0.4413], ["Si", 0.0, 0.3333, 0.4413], ["C", 1.0, 0.5, 0.4274], ["C", 0.1667, 0.8333, 0.4274], ["C", 0.0, 0.0, 0.4274], ["C", 0.1667, 0.3333, 0.4274], ["C", 0.3333, 0.6667, 0.4274], ["C", 0.3333, 0.1667, 0.4274], ["C", 0.5, 0.5, 0.4274], ["C", 0.6667, 0.8333, 0.4274], ["C", 0.5, 1.0, 0.4274], ["C", 0.6667, 0.3333, 0.4274], ["C", 0.8333, 0.6667, 0.4274], ["C", 0.8333, 0.1667, 0.4274], ["Si", 1.0, 0.5, 0.3853], ["Si", 0.1667, 0.8333, 0.3853], ["Si", 0.0, 0.0, 0.3853], ["Si", 0.1667, 0.3333, 0.3853], ["Si", 0.3333, 0.6667, 0.3853], ["Si", 0.3333, 0.1667, 0.3853], ["Si", 0.5, 0.5, 0.3853], ["Si", 0.6667, 0.8333, 0.3853], ["Si", 0.5, 1.0, 0.3853], ["Si", 0.6667, 0.3333, 0.3853], ["Si", 0.8333, 0.6667, 0.3853], ["Si", 0.8333, 0.1667, 0.3853], ["C", 0.1667, 0.6667, 0.3713], ["C", 0.3333, 0.0, 0.3713], ["C", 0.1667, 0.1667, 0.3713], ["C", 0.3333, 0.5, 0.3713], ["C", 0.5, 0.8333, 0.3713], ["C", 0.5, 0.3333, 0.3713], ["C", 0.6667, 0.6667, 0.3713], ["C", 0.8333, 0.0, 0.3713], ["C", 0.6667, 0.1667, 0.3713], ["C", 0.8333, 0.5, 0.3713], ["C", 0.0, 0.8333, 0.3713], ["C", 0.0, 0.3333, 0.3713], ["H", 0.1667, 0.6667, 0.3475], ["H", 0.3333, 0.0, 0.3475], ["H", 0.1667, 0.1667, 0.3475], ["H", 0.3333, 0.5, 0.3475], ["H", 0.5, 0.8333, 0.3475], ["H", 0.5, 0.3333, 0.3475], ["H", 0.6667, 0.6667, 0.3475], ["H", 0.8333, 0.0, 0.3475], ["H", 0.6667, 0.1667, 0.3475], ["H", 0.8333, 0.5, 0.3475], ["H", 0.0, 0.8333, 0.3475], ["H", 0.0, 0.3333, 0.3475], ["Si", 0.9979, 0.5015, 0.9982], ["Si", 0.1684, 0.8378, 0.9999], ["Si", 0.0039, 0.0061, 0.0007], ["Si", 0.1659, 0.3356, 0.0001], ["Si", 0.3317, 0.6659, 0.9987], ["Si", 0.3326, 0.1721, 0.0006], ["Si", 0.4969, 0.5014, 0.9993], ["Si", 0.6671, 0.8357, 0.9992], ["Si", 0.4971, 0.0004, 1.0], ["Si", 0.6655, 0.3386, 0.0001], ["Si", 0.8359, 0.6764, 0.9992], ["Si", 0.8292, 0.1683, 0.9993], ["C", 0.1656, 0.668, 0.0131], ["C", 0.334, 0.0039, 0.0143], ["C", 0.1667, 0.1708, 0.0152], ["C", 0.3313, 0.5017, 0.0146], ["C", 0.4993, 0.834, 0.0135], ["C", 0.4998, 0.3369, 0.0145], ["C", 0.6656, 0.6692, 0.0136], ["C", 0.8333, 0.0031, 0.0137], ["C", 0.6641, 0.1683, 0.0141], ["C", 0.8342, 0.5061, 0.0135], ["C", 0.0032, 0.8388, 0.0146], ["C", 0.9968, 0.334, 0.0134], ["Si", 0.1662, 0.6664, 0.0552], ["Si", 0.3336, 0.0007, 0.0559], ["Si", 0.1667, 0.1675, 0.0562], ["Si", 0.333, 0.5004, 0.0557], ["Si", 0.4998, 0.8329, 0.0554], ["Si", 0.5001, 0.3342, 0.0558], ["Si", 0.6663, 0.667, 0.0554], ["Si", 0.8333, 0.0007, 0.0556], ["Si", 0.6661, 0.1668, 0.0557], ["Si", 0.8338, 0.5015, 0.0553], ["Si", 0.0006, 0.834, 0.0559], ["Si", 0.9993, 0.3334, 0.0554], ["C", 0.1667, 0.5, 0.0698], ["C", 0.3333, 0.8333, 0.0698], ["C", 0.1667, 1.0, 0.0698], ["C", 0.3333, 0.3333, 0.0698], ["C", 0.5, 0.6667, 0.0698], ["C", 0.5, 0.1667, 0.0698], ["C", 0.6667, 0.5, 0.0698], ["C", 0.8333, 0.8333, 0.0698], ["C", 0.6667, 1.0, 0.0698], ["C", 0.8333, 0.3333, 0.0698], ["C", 0.0, 0.6667, 0.0698], ["C", 0.0, 0.1667, 0.0698], ["Si", 0.1667, 0.5, 0.1119], ["Si", 0.3333, 0.8333, 0.1119], ["Si", 0.1667, 1.0, 0.1119], ["Si", 0.3333, 0.3333, 0.1119], ["Si", 0.5, 0.6667, 0.1119], ["Si", 0.5, 0.1667, 0.1119], ["Si", 0.6667, 0.5, 0.1119], ["Si", 0.8333, 0.8333, 0.1119], ["Si", 0.6667, 1.0, 0.1119], ["Si", 0.8333, 0.3333, 0.1119], ["Si", 0.0, 0.6667, 0.1119], ["Si", 0.0, 0.1667, 0.1119], ["C", 0.1667, 0.6667, 0.126], ["C", 0.3333, 0.0, 0.126], ["C", 0.1667, 0.1667, 0.126], ["C", 0.3333, 0.5, 0.126], ["C", 0.5, 0.8333, 0.126], ["C", 0.5, 0.3333, 0.126], ["C", 0.6667, 0.6667, 0.126], ["C", 0.8333, 0.0, 0.126], ["C", 0.6667, 0.1667, 0.126], ["C", 0.8333, 0.5, 0.126], ["C", 0.0, 0.8333, 0.126], ["C", 0.0, 0.3333, 0.126], ["Si", 0.1667, 0.6667, 0.1679], ["Si", 0.3333, 0.0, 0.1679], ["Si", 0.1667, 0.1667, 0.1679], ["Si", 0.3333, 0.5, 0.1679], ["Si", 0.5, 0.8333, 0.1679], ["Si", 0.5, 0.3333, 0.1679], ["Si", 0.6667, 0.6667, 0.1679], ["Si", 0.8333, 0.0, 0.1679], ["Si", 0.6667, 0.1667, 0.1679], ["Si", 0.8333, 0.5, 0.1679], ["Si", 0.0, 0.8333, 0.1679], ["Si", 0.0, 0.3333, 0.1679], ["C", 1.0, 0.5, 0.1818], ["C", 0.1667, 0.8333, 0.1818], ["C", 0.0, 0.0, 0.1818], ["C", 0.1667, 0.3333, 0.1818], ["C", 0.3333, 0.6667, 0.1818], ["C", 0.3333, 0.1667, 0.1818], ["C", 0.5, 0.5, 0.1818], ["C", 0.6667, 0.8333, 0.1818], ["C", 0.5, 1.0, 0.1818], ["C", 0.6667, 0.3333, 0.1818], ["C", 0.8333, 0.6667, 0.1818], ["C", 0.8333, 0.1667, 0.1818], ["Si", 1.0, 0.5, 0.2239], ["Si", 0.1667, 0.8333, 0.2239], ["Si", 0.0, 0.0, 0.2239], ["Si", 0.1667, 0.3333, 0.2239], ["Si", 0.3333, 0.6667, 0.2239], ["Si", 0.3333, 0.1667, 0.2239], ["Si", 0.5, 0.5, 0.2239], ["Si", 0.6667, 0.8333, 0.2239], ["Si", 0.5, 1.0, 0.2239], ["Si", 0.6667, 0.3333, 0.2239], ["Si", 0.8333, 0.6667, 0.2239], ["Si", 0.8333, 0.1667, 0.2239], ["C", 0.1667, 0.6667, 0.2379], ["C", 0.3333, 0.0, 0.2379], ["C", 0.1667, 0.1667, 0.2379], ["C", 0.3333, 0.5, 0.2379], ["C", 0.5, 0.8333, 0.2379], ["C", 0.5, 0.3333, 0.2379], ["C", 0.6667, 0.6667, 0.2379], ["C", 0.8333, 0.0, 0.2379], ["C", 0.6667, 0.1667, 0.2379], ["C", 0.8333, 0.5, 0.2379], ["C", 0.0, 0.8333, 0.2379], ["C", 0.0, 0.3333, 0.2379], ["H", 0.1667, 0.6667, 0.2617], ["H", 0.3333, 0.0, 0.2617], ["H", 0.1667, 0.1667, 0.2617], ["H", 0.3333, 0.5, 0.2617], ["H", 0.5, 0.8333, 0.2617], ["H", 0.5, 0.3333, 0.2617], ["H", 0.6667, 0.6667, 0.2617], ["H", 0.8333, 0.0, 0.2617], ["H", 0.6667, 0.1667, 0.2617], ["H", 0.8333, 0.5, 0.2617], ["H", 0.0, 0.8333, 0.2617], ["H", 0.0, 0.3333, 0.2617], ["O", 0.0243, 0.9589, 0.9109], ["Sn", 0.6084, 0.1307, 0.6774], ["Ti", 0.5071, 0.1966, 0.8926], ["O", 0.1677, 0.334, 0.9641], ["Ti", 0.0545, 0.5659, 0.8984], ["O", 0.3056, 0.8029, 0.7011], ["Sn", 0.3254, 0.4882, 0.9382], ["O", 0.791, 0.9817, 0.7641], ["O", 0.1413, 0.3179, 0.646], ["O", 0.3493, 0.0365, 0.747], ["O", 0.5827, 0.7857, 0.8598], ["O", 0.2436, 0.5339, 0.7414], ["O", 0.241, 0.301, 0.9106], ["Sn", 0.1719, 0.6753, 0.6707], ["O", 0.7364, 0.4999, 0.7983], ["O", 0.0237, 0.2269, 0.8596], ["O", 0.6439, 0.3137, 0.6455], ["O", 0.1604, 0.761, 0.9072], ["Sn", 0.3079, 0.0639, 0.8333], ["O", 0.1839, 0.8508, 0.9641], ["O", 0.3067, 0.9112, 0.8056], ["Ti", 0.9807, 0.3271, 0.6733], ["O", 0.8625, 0.5283, 0.912], ["Sn", 0.1871, 0.1157, 0.933], ["O", 0.4566, 0.8533, 0.762], ["O", 0.5108, 0.5025, 0.6458], ["O", 0.4843, 0.1912, 0.696], ["O", 0.2232, 0.5536, 0.9061], ["O", 0.5398, 0.6269, 0.7348], ["Ti", 0.3024, 0.8753, 0.9315], ["O", 0.9939, 0.6792, 0.6919], ["O", 0.4572, 0.8562, 0.9113], ["Sn", 0.8679, 0.9699, 0.8705], ["O", 0.3207, 0.3484, 0.7656], ["O", 0.4873, 0.181, 0.8053], ["O", 0.5598, 0.6829, 0.7979], ["O", 0.1454, 0.8218, 0.6451], ["O", 0.3468, 0.5142, 0.8543], ["O", 0.1119, 0.7682, 0.7495], ["Sn", 0.2365, 0.3026, 0.8635], ["O", 0.0047, 0.9994, 0.6458], ["O", 0.8538, 0.7521, 0.7589], ["Sn", 0.6806, 0.7731, 0.7634], ["O", 0.1041, 0.0488, 0.7613], ["O", 0.0673, 0.6312, 0.8014], ["O", 0.3413, 0.0543, 0.9178], ["O", 0.3284, 0.6579, 0.9626], ["O", 0.6957, 0.4922, 0.6998], ["O", 0.1328, 0.9906, 0.6968], ["Ti", 0.9634, 0.817, 0.6733], ["O", 0.8285, 0.1613, 0.6451], ["Ti", 0.1666, 0.9581, 0.7375], ["Ti", 0.8, 0.9822, 0.6748], ["Ti", 0.3654, 0.4689, 0.7346], ["O", 0.4879, 0.9837, 0.9636], ["Ti", 0.1552, 0.2088, 0.7835], ["O", 0.8082, 0.1666, 0.9626], ["O", 0.8075, 0.3012, 0.6903], ["O", 0.3175, 0.6615, 0.6453], ["O", 0.4814, 0.6046, 0.9078], ["O", 0.8482, 0.714, 0.9644], ["O", 0.686, 0.858, 0.6448], ["O", 0.3346, 0.3484, 0.698], ["Sn", 0.8696, 0.2951, 0.8602], ["O", 0.7635, 0.7141, 0.91], ["O", 0.8395, 0.8519, 0.6932], ["O", 0.8075, 0.2895, 0.8175], ["Ti", 0.4016, 0.6828, 0.8855], ["Sn", 0.5533, 0.6022, 0.8363], ["O", 0.7985, 0.9801, 0.9144], ["Ti", 0.6365, 0.3522, 0.8225], ["Sn", 0.8143, 0.3442, 0.9378], ["Ti", 0.4747, 0.0298, 0.7762], ["O", 0.3282, 0.1919, 0.646], ["O", 0.0116, 0.2463, 0.785], ["Sn", 0.9162, 0.6229, 0.7756], ["O", 0.486, 0.5006, 0.9639], ["O", 0.3302, 0.1835, 0.9652], ["Sn", 0.1701, 0.1734, 0.675], ["O", 0.4948, 0.3935, 0.8323], ["O", 0.6967, 0.3406, 0.8644], ["O", 0.9886, 0.4886, 0.9624], ["O", 0.8435, 0.691, 0.6444], ["O", 0.603, 0.9926, 0.8091], ["O", 0.7321, 0.0727, 0.8631], ["O", 0.472, 0.0609, 0.8601], ["Ti", 0.8563, 0.8521, 0.9361], ["O", 0.7264, 0.6155, 0.8564], ["O", 0.4942, 0.9968, 0.6452], ["Ti", 0.8568, 0.4872, 0.7065], ["Ti", 0.1737, 0.7451, 0.8322], ["O", 0.9395, 0.3457, 0.9037], ["Sn", 0.2772, 0.7314, 0.7418], ["Ti", 0.5485, 0.944, 0.8466], ["O", 0.6823, 0.8528, 0.9628], ["Ti", 0.7141, 0.5394, 0.8927], ["O", 0.076, 0.4847, 0.6954], ["O", 0.128, 0.8722, 0.8461], ["O", 0.8839, 0.4793, 0.7443], ["O", 0.6499, 0.1593, 0.7615], ["O", 0.0052, 0.4935, 0.6441], ["O", 0.6661, 0.3433, 0.9645], ["Sn", 0.6421, 0.99, 0.9351], ["O", 0.3264, 0.1795, 0.8704], ["O", 0.2011, 0.1764, 0.8215], ["O", 0.0122, 0.0158, 0.9646], ["O", 0.6717, 0.0017, 0.6954], ["Sn", 0.7947, 0.1442, 0.7864], ["O", 0.5472, 0.3737, 0.9049], ["O", 0.3432, 0.771, 0.8519], ["Sn", 0.5201, 0.3699, 0.6753], ["O", 0.0347, 0.5462, 0.8594], ["O", 0.6424, 0.1684, 0.9158], ["O", 0.9882, 0.1688, 0.6906]]}, "structure_after_r2scan": {"lattice_angstrom": [[9.228, 5.328, 0.0], [-9.228, 5.328, 0.0], [0.0, 0.0, 44.985]], "sites_fractional": [["Si", 0.9997, 0.4987, 0.6081], ["Si", 0.1637, 0.8317, 0.6087], ["Si", 0.0, 0.999, 0.6082], ["Si", 0.1643, 0.3323, 0.6092], ["Si", 0.3324, 0.6665, 0.6097], ["Si", 0.3329, 0.1693, 0.6091], ["Si", 0.5017, 0.4999, 0.6101], ["Si", 0.668, 0.8353, 0.6093], ["Si", 0.4988, 0.9983, 0.6093], ["Si", 0.6639, 0.3299, 0.6086], ["Si", 0.8328, 0.6686, 0.6086], ["Si", 0.8316, 0.1646, 0.6084], ["C", 0.166, 0.6666, 0.5948], ["C", 0.3315, 0.0003, 0.5961], ["C", 0.1658, 0.1666, 0.5952], ["C", 0.333, 0.499, 0.5964], ["C", 0.4994, 0.8321, 0.5955], ["C", 0.4996, 0.3331, 0.595], ["C", 0.6656, 0.6671, 0.5955], ["C", 0.8348, 0.0006, 0.5948], ["C", 0.6659, 0.1651, 0.5949], ["C", 0.8317, 0.4993, 0.5959], ["C", 0.9997, 0.8338, 0.5945], ["C", 0.9985, 0.3318, 0.5949], ["Si", 0.1667, 0.6668, 0.5532], ["Si", 0.333, 0.0001, 0.5536], ["Si", 0.1665, 0.1666, 0.5532], ["Si", 0.3334, 0.4999, 0.5538], ["Si", 0.4999, 0.8328, 0.5535], ["Si", 0.4998, 0.3332, 0.5533], ["Si", 0.6661, 0.6667, 0.5535], ["Si", 0.8336, 0.0001, 0.5531], ["Si", 0.6665, 0.1662, 0.5532], ["Si", 0.8328, 0.4998, 0.5534], ["Si", 1.0, 0.8335, 0.5529], ["Si", 0.9998, 0.3329, 0.553], ["C", 0.1667, 0.5, 0.5393], ["C", 0.3333, 0.8333, 0.5393], ["C", 0.1667, 1.0, 0.5393], ["C", 0.3333, 0.3333, 0.5393], ["C", 0.5, 0.6667, 0.5393], ["C", 0.5, 0.1667, 0.5393], ["C", 0.6667, 0.5, 0.5393], ["C", 0.8333, 0.8333, 0.5393], ["C", 0.6667, 1.0, 0.5393], ["C", 0.8333, 0.3333, 0.5393], ["C", 0.0, 0.6667, 0.5393], ["C", 0.0, 0.1667, 0.5393], ["Si", 0.1667, 0.5, 0.4972], ["Si", 0.3333, 0.8333, 0.4972], ["Si", 0.1667, 1.0, 0.4972], ["Si", 0.3333, 0.3333, 0.4972], ["Si", 0.5, 0.6667, 0.4972], ["Si", 0.5, 0.1667, 0.4972], ["Si", 0.6667, 0.5, 0.4972], ["Si", 0.8333, 0.8333, 0.4972], ["Si", 0.6667, 1.0, 0.4972], ["Si", 0.8333, 0.3333, 0.4972], ["Si", 0.0, 0.6667, 0.4972], ["Si", 0.0, 0.1667, 0.4972], ["C", 0.1667, 0.6667, 0.4832], ["C", 0.3333, 0.0, 0.4832], ["C", 0.1667, 0.1667, 0.4832], ["C", 0.3333, 0.5, 0.4832], ["C", 0.5, 0.8333, 0.4832], ["C", 0.5, 0.3333, 0.4832], ["C", 0.6667, 0.6667, 0.4832], ["C", 0.8333, 0.0, 0.4832], ["C", 0.6667, 0.1667, 0.4832], ["C", 0.8333, 0.5, 0.4832], ["C", 0.0, 0.8333, 0.4832], ["C", 0.0, 0.3333, 0.4832], ["Si", 0.1667, 0.6667, 0.4413], ["Si", 0.3333, 0.0, 0.4413], ["Si", 0.1667, 0.1667, 0.4413], ["Si", 0.3333, 0.5, 0.4413], ["Si", 0.5, 0.8333, 0.4413], ["Si", 0.5, 0.3333, 0.4413], ["Si", 0.6667, 0.6667, 0.4413], ["Si", 0.8333, 0.0, 0.4413], ["Si", 0.6667, 0.1667, 0.4413], ["Si", 0.8333, 0.5, 0.4413], ["Si", 0.0, 0.8333, 0.4413], ["Si", 0.0, 0.3333, 0.4413], ["C", 1.0, 0.5, 0.4274], ["C", 0.1667, 0.8333, 0.4274], ["C", 0.0, 0.0, 0.4274], ["C", 0.1667, 0.3333, 0.4274], ["C", 0.3333, 0.6667, 0.4274], ["C", 0.3333, 0.1667, 0.4274], ["C", 0.5, 0.5, 0.4274], ["C", 0.6667, 0.8333, 0.4274], ["C", 0.5, 1.0, 0.4274], ["C", 0.6667, 0.3333, 0.4274], ["C", 0.8333, 0.6667, 0.4274], ["C", 0.8333, 0.1667, 0.4274], ["Si", 1.0, 0.5, 0.3853], ["Si", 0.1667, 0.8333, 0.3853], ["Si", 0.0, 0.0, 0.3853], ["Si", 0.1667, 0.3333, 0.3853], ["Si", 0.3333, 0.6667, 0.3853], ["Si", 0.3333, 0.1667, 0.3853], ["Si", 0.5, 0.5, 0.3853], ["Si", 0.6667, 0.8333, 0.3853], ["Si", 0.5, 1.0, 0.3853], ["Si", 0.6667, 0.3333, 0.3853], ["Si", 0.8333, 0.6667, 0.3853], ["Si", 0.8333, 0.1667, 0.3853], ["C", 0.1667, 0.6667, 0.3713], ["C", 0.3333, 0.0, 0.3713], ["C", 0.1667, 0.1667, 0.3713], ["C", 0.3333, 0.5, 0.3713], ["C", 0.5, 0.8333, 0.3713], ["C", 0.5, 0.3333, 0.3713], ["C", 0.6667, 0.6667, 0.3713], ["C", 0.8333, 0.0, 0.3713], ["C", 0.6667, 0.1667, 0.3713], ["C", 0.8333, 0.5, 0.3713], ["C", 0.0, 0.8333, 0.3713], ["C", 0.0, 0.3333, 0.3713], ["H", 0.1667, 0.6667, 0.3475], ["H", 0.3333, 0.0, 0.3475], ["H", 0.1667, 0.1667, 0.3475], ["H", 0.3333, 0.5, 0.3475], ["H", 0.5, 0.8333, 0.3475], ["H", 0.5, 0.3333, 0.3475], ["H", 0.6667, 0.6667, 0.3475], ["H", 0.8333, 0.0, 0.3475], ["H", 0.6667, 0.1667, 0.3475], ["H", 0.8333, 0.5, 0.3475], ["H", 0.0, 0.8333, 0.3475], ["H", 0.0, 0.3333, 0.3475], ["Si", 0.9989, 0.4979, 0.9981], ["Si", 0.1691, 0.8335, 0.0002], ["Si", 0.0065, 0.0023, 0.0007], ["Si", 0.1666, 0.3321, 0.9998], ["Si", 0.3326, 0.6622, 0.9985], ["Si", 0.3347, 0.1688, 0.0009], ["Si", 0.4983, 0.4982, 0.9999], ["Si", 0.6676, 0.8313, 0.0008], ["Si", 0.497, 0.9966, 0.001], ["Si", 0.6656, 0.3345, 0.9999], ["Si", 0.8341, 0.6694, 0.0004], ["Si", 0.8298, 0.1659, 0.0001], ["C", 0.1663, 0.6645, 0.0127], ["C", 0.3334, 0.0001, 0.0144], ["C", 0.1674, 0.1673, 0.0146], ["C", 0.3319, 0.4983, 0.0142], ["C", 0.4998, 0.8304, 0.0137], ["C", 0.5009, 0.3339, 0.0144], ["C", 0.666, 0.6653, 0.0142], ["C", 0.8355, 0.0003, 0.0132], ["C", 0.6639, 0.1652, 0.0142], ["C", 0.8346, 0.5017, 0.0132], ["C", 0.0024, 0.8339, 0.0141], ["C", 0.9983, 0.3316, 0.0132], ["Si", 0.1663, 0.6657, 0.0553], ["Si", 0.3334, 0.0001, 0.0561], ["Si", 0.1666, 0.1668, 0.0562], ["Si", 0.3329, 0.4998, 0.0558], ["Si", 0.4997, 0.8321, 0.0558], ["Si", 0.5003, 0.3335, 0.056], ["Si", 0.6662, 0.6661, 0.056], ["Si", 0.834, 0.0004, 0.0558], ["Si", 0.6659, 0.1664, 0.056], ["Si", 0.8339, 0.5006, 0.0555], ["Si", 0.0007, 0.8334, 0.056], ["Si", 0.9997, 0.3331, 0.0555], ["C", 0.1667, 0.5, 0.0698], ["C", 0.3333, 0.8333, 0.0698], ["C", 0.1667, 1.0, 0.0698], ["C", 0.3333, 0.3333, 0.0698], ["C", 0.5, 0.6667, 0.0698], ["C", 0.5, 0.1667, 0.0698], ["C", 0.6667, 0.5, 0.0698], ["C", 0.8333, 0.8333, 0.0698], ["C", 0.6667, 1.0, 0.0698], ["C", 0.8333, 0.3333, 0.0698], ["C", 0.0, 0.6667, 0.0698], ["C", 0.0, 0.1667, 0.0698], ["Si", 0.1667, 0.5, 0.1119], ["Si", 0.3333, 0.8333, 0.1119], ["Si", 0.1667, 1.0, 0.1119], ["Si", 0.3333, 0.3333, 0.1119], ["Si", 0.5, 0.6667, 0.1119], ["Si", 0.5, 0.1667, 0.1119], ["Si", 0.6667, 0.5, 0.1119], ["Si", 0.8333, 0.8333, 0.1119], ["Si", 0.6667, 1.0, 0.1119], ["Si", 0.8333, 0.3333, 0.1119], ["Si", 0.0, 0.6667, 0.1119], ["Si", 0.0, 0.1667, 0.1119], ["C", 0.1667, 0.6667, 0.126], ["C", 0.3333, 0.0, 0.126], ["C", 0.1667, 0.1667, 0.126], ["C", 0.3333, 0.5, 0.126], ["C", 0.5, 0.8333, 0.126], ["C", 0.5, 0.3333, 0.126], ["C", 0.6667, 0.6667, 0.126], ["C", 0.8333, 0.0, 0.126], ["C", 0.6667, 0.1667, 0.126], ["C", 0.8333, 0.5, 0.126], ["C", 0.0, 0.8333, 0.126], ["C", 0.0, 0.3333, 0.126], ["Si", 0.1667, 0.6667, 0.1679], ["Si", 0.3333, 0.0, 0.1679], ["Si", 0.1667, 0.1667, 0.1679], ["Si", 0.3333, 0.5, 0.1679], ["Si", 0.5, 0.8333, 0.1679], ["Si", 0.5, 0.3333, 0.1679], ["Si", 0.6667, 0.6667, 0.1679], ["Si", 0.8333, 0.0, 0.1679], ["Si", 0.6667, 0.1667, 0.1679], ["Si", 0.8333, 0.5, 0.1679], ["Si", 0.0, 0.8333, 0.1679], ["Si", 0.0, 0.3333, 0.1679], ["C", 1.0, 0.5, 0.1818], ["C", 0.1667, 0.8333, 0.1818], ["C", 0.0, 0.0, 0.1818], ["C", 0.1667, 0.3333, 0.1818], ["C", 0.3333, 0.6667, 0.1818], ["C", 0.3333, 0.1667, 0.1818], ["C", 0.5, 0.5, 0.1818], ["C", 0.6667, 0.8333, 0.1818], ["C", 0.5, 1.0, 0.1818], ["C", 0.6667, 0.3333, 0.1818], ["C", 0.8333, 0.6667, 0.1818], ["C", 0.8333, 0.1667, 0.1818], ["Si", 1.0, 0.5, 0.2239], ["Si", 0.1667, 0.8333, 0.2239], ["Si", 0.0, 0.0, 0.2239], ["Si", 0.1667, 0.3333, 0.2239], ["Si", 0.3333, 0.6667, 0.2239], ["Si", 0.3333, 0.1667, 0.2239], ["Si", 0.5, 0.5, 0.2239], ["Si", 0.6667, 0.8333, 0.2239], ["Si", 0.5, 1.0, 0.2239], ["Si", 0.6667, 0.3333, 0.2239], ["Si", 0.8333, 0.6667, 0.2239], ["Si", 0.8333, 0.1667, 0.2239], ["C", 0.1667, 0.6667, 0.2379], ["C", 0.3333, 0.0, 0.2379], ["C", 0.1667, 0.1667, 0.2379], ["C", 0.3333, 0.5, 0.2379], ["C", 0.5, 0.8333, 0.2379], ["C", 0.5, 0.3333, 0.2379], ["C", 0.6667, 0.6667, 0.2379], ["C", 0.8333, 0.0, 0.2379], ["C", 0.6667, 0.1667, 0.2379], ["C", 0.8333, 0.5, 0.2379], ["C", 0.0, 0.8333, 0.2379], ["C", 0.0, 0.3333, 0.2379], ["H", 0.1667, 0.6667, 0.2617], ["H", 0.3333, 0.0, 0.2617], ["H", 0.1667, 0.1667, 0.2617], ["H", 0.3333, 0.5, 0.2617], ["H", 0.5, 0.8333, 0.2617], ["H", 0.5, 0.3333, 0.2617], ["H", 0.6667, 0.6667, 0.2617], ["H", 0.8333, 0.0, 0.2617], ["H", 0.6667, 0.1667, 0.2617], ["H", 0.8333, 0.5, 0.2617], ["H", 0.0, 0.8333, 0.2617], ["H", 0.0, 0.3333, 0.2617], ["O", 0.0387, 0.9726, 0.9063], ["Sn", 0.6246, 0.1362, 0.6749], ["Ti", 0.5272, 0.1833, 0.89], ["O", 0.1707, 0.3281, 0.9635], ["Ti", 0.06, 0.5483, 0.8991], ["O", 0.2977, 0.805, 0.7032], ["Sn", 0.3323, 0.4771, 0.9385], ["O", 0.8128, 0.9675, 0.7632], ["O", 0.1448, 0.3154, 0.646], ["O", 0.3769, 0.0129, 0.7479], ["O", 0.5964, 0.7691, 0.8608], ["O", 0.2516, 0.5168, 0.7432], ["O", 0.2644, 0.2907, 0.9098], ["Sn", 0.1764, 0.676, 0.6703], ["O", 0.7613, 0.4894, 0.802], ["O", 0.0501, 0.21, 0.8624], ["O", 0.651, 0.3146, 0.6452], ["O", 0.1605, 0.7381, 0.9079], ["Sn", 0.3255, 0.0338, 0.8321], ["O", 0.1833, 0.8429, 0.9638], ["O", 0.3503, 0.8805, 0.8089], ["Ti", 0.9936, 0.33, 0.673], ["O", 0.857, 0.5161, 0.911], ["Sn", 0.2071, 0.1057, 0.9318], ["O", 0.4839, 0.8299, 0.7596], ["O", 0.5108, 0.4982, 0.6461], ["O", 0.4954, 0.1871, 0.6954], ["O", 0.2364, 0.5394, 0.9059], ["O", 0.5452, 0.6096, 0.7348], ["Ti", 0.3043, 0.8549, 0.9333], ["O", 0.998, 0.6769, 0.6928], ["O", 0.4666, 0.8359, 0.9132], ["Sn", 0.9066, 0.016, 0.8819], ["O", 0.3392, 0.3292, 0.765], ["O", 0.5009, 0.157, 0.8045], ["O", 0.5747, 0.6774, 0.8], ["O", 0.146, 0.8197, 0.6454], ["O", 0.3626, 0.4948, 0.8547], ["O", 0.1288, 0.7559, 0.7513], ["Sn", 0.2706, 0.2849, 0.8619], ["O", 0.0059, 0.9967, 0.646], ["O", 0.849, 0.7304, 0.7618], ["Sn", 0.6802, 0.7616, 0.7628], ["O", 0.1339, 0.0249, 0.7588], ["O", 0.0797, 0.6109, 0.801], ["O", 0.3441, 0.0296, 0.918], ["O", 0.3302, 0.6528, 0.9621], ["O", 0.6953, 0.4874, 0.6995], ["O", 0.145, 0.9866, 0.6955], ["Ti", 0.9654, 0.812, 0.6726], ["O", 0.8295, 0.1621, 0.6455], ["Ti", 0.1996, 0.9415, 0.7331], ["Ti", 0.8036, 0.9791, 0.6745], ["Ti", 0.3724, 0.4504, 0.7343], ["O", 0.4843, 0.9738, 0.9643], ["Ti", 0.1786, 0.1808, 0.7819], ["O", 0.807, 0.1627, 0.9634], ["O", 0.8199, 0.3061, 0.6903], ["O", 0.3239, 0.6662, 0.6458], ["O", 0.5038, 0.5821, 0.9076], ["O", 0.837, 0.6989, 0.9642], ["O", 0.6887, 0.8566, 0.645], ["O", 0.3365, 0.3367, 0.698], ["Sn", 0.8861, 0.2854, 0.8586], ["O", 0.7914, 0.7509, 0.907], ["O", 0.8461, 0.8517, 0.6935], ["O", 0.8395, 0.2787, 0.8158], ["Ti", 0.421, 0.6692, 0.8867], ["Sn", 0.5673, 0.5832, 0.8365], ["O", 0.8171, 0.9984, 0.9207], ["Ti", 0.6467, 0.3307, 0.8218], ["Sn", 0.8154, 0.3374, 0.9379], ["Ti", 0.5053, 0.0103, 0.7753], ["O", 0.3319, 0.1895, 0.646], ["O", 0.0394, 0.2246, 0.7843], ["Sn", 0.9296, 0.6136, 0.7752], ["O", 0.4951, 0.5001, 0.964], ["O", 0.3382, 0.1787, 0.9652], ["Sn", 0.1716, 0.1663, 0.6739], ["O", 0.5038, 0.3726, 0.832], ["O", 0.6958, 0.2946, 0.8612], ["O", 0.9902, 0.4841, 0.9616], ["O", 0.8448, 0.687, 0.6446], ["O", 0.633, 0.9801, 0.8079], ["O", 0.7653, 0.0532, 0.861], ["O", 0.4871, 0.0238, 0.8604], ["Ti", 0.853, 0.8461, 0.9408], ["O", 0.7232, 0.5842, 0.8615], ["O", 0.4974, 0.9972, 0.645], ["Ti", 0.8568, 0.4853, 0.7062], ["Ti", 0.1833, 0.7116, 0.8323], ["O", 0.9408, 0.3303, 0.9037], ["Sn", 0.2924, 0.7156, 0.7416], ["Ti", 0.5464, 0.9069, 0.8426], ["O", 0.683, 0.8414, 0.9635], ["Ti", 0.7049, 0.5496, 0.8995], ["O", 0.0968, 0.4876, 0.695], ["O", 0.1413, 0.8463, 0.8432], ["O", 0.8852, 0.4687, 0.7442], ["O", 0.676, 0.1468, 0.7613], ["O", 0.0104, 0.4939, 0.6446], ["O", 0.6677, 0.339, 0.964], ["Sn", 0.6409, 0.983, 0.9377], ["O", 0.3451, 0.15, 0.8695], ["O", 0.2197, 0.1491, 0.8211], ["O", 0.0208, 0.0019, 0.9631], ["O", 0.6789, 0.0042, 0.6955], ["Sn", 0.8246, 0.1327, 0.7852], ["O", 0.558, 0.3525, 0.9038], ["O", 0.3516, 0.7343, 0.8532], ["Sn", 0.5218, 0.3619, 0.6741], ["O", 0.0447, 0.5234, 0.8595], ["O", 0.6498, 0.1554, 0.9161], ["O", 0.9949, 0.1675, 0.6905]]}, "definitions": "The barrier for holes is the channel's valence edge less the insulator's, and that for electrons is the insulator's conduction edge less the channel's. By our own rule, the glass's valence edge passes over one filled level for every 20 anions, which in oxides usually puts it 0.2 to 0.7 eV under the highest, and with nitrogen can put it further. Its conduction edge passes over up to as many empty levels that are spread over fewer than ten atoms.", "run_times": ["r²SCAN and HSE06 on the channel's crystal (8 atoms): 8 s on 16 vCPUs (Intel Xeon).", "melt, quench and vibrations of the glass with PET-MAD, 6 runs (108 atoms): 1,410 to 3,450 s each on 4 vCPUs (AMD EPYC).", "r²SCAN relaxation of the glass in the DFT code, 6 runs (108 atoms): 297 to 1,171 s each on 16 vCPUs (Intel Xeon).", "levels of the glass in the DFT code, once with HSE06 and twice with dielectric-dependent PBE0, 6 runs (108 atoms): 498 to 1,029 s each on 16 vCPUs (Intel Xeon).", "melt and quench of the insulator on the channel with PET-MAD, 10 runs (282 atoms): 1,013 to 1,596 s each on 16 vCPUs (AMD EPYC, Intel Xeon).", "r²SCAN relaxation of the stack in the DFT code, 10 runs (378 atoms): 293 to 810 s each on 16 vCPUs (Intel Xeon)."]}